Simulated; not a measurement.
{"formula": "Ba2CeZnS5", "space_group": "Cmc2_1", "property": "band gap", "method": {"name": "HSE06, without phonons or spin–orbit coupling, but for the values that name the coupling", "program": "dft", "known_error": "In our three tests on gaps that end in an empty f level, HSE06 without spin–orbit coupling lay 0 to 1.1 eV above the measured optical gap."}, "notes": ["The change that spin–orbit coupling makes to the gap is from HSE06 made self-consistent with it.", "Coordinates of k are in the reciprocal axes of the conventional cell.", "The remaining notes are on the crystal's structure and ground state.", "r²SCAN leaves the 4f electron of trivalent Ce at the Fermi level, which can make an insulator a metal. A partly filled 4f shell has several states in r²SCAN, and a calculation can end in one that is up to 0.1 eV per atom above the lowest."], "caution": "The crystal's structure or ground state is in some doubt; see the notes after the results.", "values": {"band_gap_eV": 1.87, "gap_type": "indirect", "valence_top_at": "Γ", "conduction_bottom_at": "zone-boundary point k = (0.5, 0.5, 0.5)", "least_direct_gap_eV": 2.1, "least_direct_gap_at": "Γ", "band_gap_with_spin_orbit_eV": 1.77, "least_direct_gap_with_spin_orbit_eV": 1.99}, "structure": {"cell": {"a": 4.146, "b": 17.773, "c": 12.739}, "sites": [["Ba", "4a", 0, 0.1117, 0], ["Ba", "4a", 0, 0.1236, 0.3636], ["Ce", "4a", 0, 0.2007, 0.6684], ["Zn", "4a", 0, 0.4457, 0.2543], ["S", "4a", 0, 0.0465, 0.6601], ["S", "4a", 0, 0.2946, 0.0281], ["S", "4a", 0, 0.3116, 0.3129], ["S", "4a", 0, 0.3486, 0.6796], ["S", "4a", 0, 0.498, 0.9132]], "relaxed_in": "r²SCAN+rVV10", "starting_structure": "a calculated one from the Alexandria database"}, "ground_state": {"method": "r²SCAN+rVV10", "program": "dft", "energy_above_hull_meV_per_atom": 10, "band_gap_eV": 0.95, "magnetic_order": "none"}, "notes_on_the_results": {"notes": ["The remaining notes are on the crystal's structure and ground state.", "Its Ce comes out tetravalent, with no moment, which is doubtful in a compound without N, O, F or Cl: in our tests Ce was trivalent in all 30 such compounds that had a gap and a measured structure, though most of their formulas ask for that. So the real crystal, if it exists, may have moments on Ce, and then a narrower gap or none, whatever the method's usual error."]}, "run_times": {"this_property": ["HSE06 single point with band energies (18 atoms, 60 k-points, bands at 4 k-points): 6.0 min on 32 vCPUs (Intel Xeon).", "HSE06 single point with band energies (18 atoms, 10 k-points, bands at 6 k-points): 4.5 min on 16 vCPUs (Intel Xeon).", "r²SCAN+SOC single point with band energies (18 atoms, 24 k-points, with a search for the band edges over many further k-points): 46 s on 16 vCPUs (Intel Xeon).", "HSE06+SOC single point with band energies (18 atoms, 10 k-points, bands at 2 k-points): 7.8 min on 32 vCPUs (Intel Xeon).", "r²SCAN single point (18 atoms, 24 k-points): 34 s on 4 vCPUs (Intel Xeon).", "r²SCAN single point (18 atoms, 120 k-points): 52 s on 16 vCPUs (Intel Xeon).", "r²SCAN single point with band energies, 2 runs (18 atoms, 81 k-points): 17 s (bands at 14 k-points) and 33 s (bands at 69 k-points) on 16 vCPUs (Intel Xeon).", "Together these used 9.2 vCPU-hours."]}}